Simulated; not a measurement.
{"material": "amorphous SiO₂/largely crystalline HfO₂ with an oxide layer of 50% B and 50% Dy", "family": "dipole layers between amorphous silica and largely crystalline hafnia", "design": {"dopant": "B", "codopant": "Dy", "share": 50}, "added_cations_1e14_per_cm2": {"B": 3.63, "Dy": 3.63}, "method": "Learned potentials made this structure. NEP89 quenched the two films, and PET-MAD relaxed them, and then, with every mass set to 25 u, melted the middle of the stack at 5000 K, held it at 3200 K for 4.5 ps, cooled it to 1400 K in 9 ps and then to 100 K, and relaxed it. r²SCAN in our DFT code at 500 eV (PAW, Γ point, dipole correction) then relaxed it for up to 12 steps, towards 0.12 eV/Å. Atoms tagged 0 stayed where the potentials put them, and those tagged 2 moved as one body. The undoped stacks' and crystalline oxides' values were calculated beforehand in our DFT code, with the same PAW files. A threshold shift is the vacuum step of a blank, which is the same stack with a layer of HfO₂, less this stack's. The learned potential is poor for open 4f shells, so it melted Y in place of Dy, and only the DFT relaxation tells the two apart. There Dy is trivalent, with its 4f electrons held in the core, so their levels are left out of the gap.", "check_against_measurements": "This method missed its check: for six elements, differences between mean shifts were 0.32 V off, where 0.25 was allowed and predicting no change gives 0.44. That supports a large change's direction, and not its size. The other quantities are unchecked. No measured shift was compared for B. Measured with Dy alone, in other stacks: about −0.25 V from a 1 nm cap, of which an unknown share reached the interface (Van Elshocht et al., Journal of Vacuum Science and Technology B 27, 209, 2009).", "limits": "There is no silicon channel, gate metal or fixed charge, and the layer was put at the interface by hand. The potentials have no explicit long-range electrostatics. PET-MAD's energies favour large dipoles more than r²SCAN's do, so it probably exaggerates differences between layers. The slab's free faces can set its gap. The melt's height is fixed by an assumed volume for each oxide, which the added thickness mostly repeats.", "note": "This is one small glass. Its step scatters from glass to glass by 0.6 to 1.2 V, depending on the layer, so only the mean of many is a prediction. A state's shares are as our DFT code divides it among the atoms, and another division would give other shares.", "caution": "Some of these results are doubtful; see the notes after them.", "zero_of_the_shifts": "The blank only adds HfO₂ to HfO₂, which should shift nothing, yet its vacuum step lies 0.26 ± 0.05 V from that of the stack with no layer, for an unknown cause. So the zero of these shifts is unsure by about that much, and those from the blank were mostly more negative than the measured ones.", "threshold_shift_of_all_cells_V": {"mean": -0.361, "standard_error": 0.077, "cells": 128, "mean_from_the_stack_with_no_layer": -0.097}, "r2SCAN": {"vacuum_step_hafnia_less_silica_eV": 0.444, "slab_gap_eV": 3.78, "highest_filled_state_shares": {"Si": 0.0, "O": 0.95, "Hf": 0.05, "B": 0.0, "Dy": 0.0}, "lowest_empty_state_shares": {"Si": 0.24, "O": 0.74, "Hf": 0.0, "B": 0.0, "Dy": 0.01}, "threshold_shift_V": -1.987, "largest_force_left_eV_per_angstrom": 0.105, "dopants": {"B": {"effective_coordination_number": 2.97, "oxygen_bond_angstrom": 1.372, "share_of_its_oxygens_on_Si": 0.3, "share_of_its_oxygens_on_Hf": 0.3}, "Dy": {"effective_coordination_number": 4.39, "oxygen_bond_angstrom": 2.211, "share_of_its_oxygens_on_Si": 0.27, "share_of_its_oxygens_on_Hf": 0.6}}, "Si_O_Si_bridges": 45, "oxygens_on_one_Si": 6, "O_O_bonds": 0}, "structure_from_the_learned_potentials": {"cell_angstrom": [10.5, 10.5, 29.0], "elements": "Si O Si Si Si O O O O Si O O Si O O O O O Si O O Si O O Si Si O Si O Si O O O O Si O O Si O Si O O O Si Si O Si Si Si O Si O O O Si O O O O O O O O Si O O O O O Si O O Hf O Hf O O O O O O Hf O O O Hf Hf O Hf O O Hf Hf Hf O O Hf O Hf O O Hf Hf Hf O Hf O O O Hf O O Hf Hf Hf O O O O O O Hf O O Hf O O O O O O O O O O Hf O O Hf Hf O O O O B O O B O B O O O Dy O B O Dy O O Dy O O Dy", "tags": "00001001110001000001110011011001110110111000011011000011100110111100100022121212221221212222211121112112212222112212212112211122222111111211111111111111111111111111", "positions_angstrom": [[8.664, 9.329, 6.261], [10.185, 8.838, 6.2], [7.684, 6.596, 6.114], [7.259, 2.282, 8.54], [6.605, 9.566, 14.242], [2.057, 10.131, 6.182], [5.978, 1.662, 7.747], [2.55, 5.716, 11.344], [4.438, 7.421, 11.973], [2.803, 2.384, 9.072], [9.453, 3.037, 5.268], [3.985, 9.291, 7.658], [4.941, 5.082, 6.288], [10.277, 0.11, 9.283], [10.035, 4.465, 7.517], [1.264, 8.725, 8.246], [8.048, 9.364, 7.782], [1.68, 3.224, 8.314], [7.469, 8.053, 8.581], [3.486, 9.773, 12.664], [3.557, 7.315, 9.49], [1.896, 9.985, 12.447], [6.226, 5.941, 5.771], [8.746, 0.332, 5.651], [5.244, 4.365, 9.214], [3.894, 6.435, 10.823], [8.416, 2.32, 7.425], [9.233, 0.769, 10.319], [4.162, 3.175, 9.35], [5.539, 1.998, 6.201], [4.389, 0.881, 5.93], [0.114, 6.064, 12.352], [10.236, 8.136, 10.269], [7.874, 1.383, 9.75], [3.386, 0.126, 6.972], [2.167, 1.975, 10.483], [0.466, 4.94, 9.958], [2.026, 5.938, 6.135], [8.878, 10.084, 11.426], [4.738, 9.029, 11.904], [6.734, 3.693, 9.163], [6.88, 1.986, 5.278], [7.811, 8.13, 5.513], [4.512, 8.522, 8.959], [0.859, 4.606, 8.431], [10.015, 1.863, 11.262], [1.105, 2.201, 11.634], [1.22, 8.806, 6.625], [1.057, 5.15, 11.455], [5.042, 5.335, 10.487], [9.922, 4.499, 5.888], [8.8, 5.603, 5.492], [1.813, 5.718, 7.736], [5.887, 7.891, 8.44], [8.909, 8.436, 11.146], [1.114, 3.698, 12.196], [6.13, 9.311, 12.652], [4.932, 5.23, 7.891], [3.539, 5.602, 5.669], [1.697, 9.667, 10.835], [1.447, 1.075, 12.731], [0.9, 5.006, 5.372], [4.782, 9.439, 10.305], [0.694, 9.277, 9.63], [7.7, 8.072, 10.167], [6.062, 5.391, 16.359], [4.967, 3.49, 5.977], [1.839, 7.519, 5.882], [0.846, 9.281, 13.431], [8.409, 1.913, 5.854], [7.998, 6.759, 7.729], [3.024, 1.074, 8.215], [6.226, 5.202, 22.206], [7.338, 3.452, 21.916], [4.615, 0.127, 19.664], [10.059, 10.45, 21.718], [0.536, 9.904, 17.829], [7.668, 1.703, 23.73], [8.425, 10.388, 17.976], [4.859, 1.699, 23.682], [10.058, 3.445, 21.714], [3.562, 10.449, 23.305], [8.239, 9.601, 14.383], [2.09, 10.448, 21.913], [7.339, 10.454, 21.917], [1.889, 8.466, 18.289], [0.974, 1.699, 22.195], [3.411, 5.198, 20.062], [0.976, 8.699, 22.198], [2.417, 8.7, 23.728], [2.417, 1.702, 23.721], [8.814, 3.449, 23.303], [0.976, 5.198, 22.196], [9.927, 3.247, 19.503], [6.012, 1.717, 20.083], [5.901, 10.472, 18.142], [6.227, 8.703, 22.204], [5.771, 7.297, 18.028], [9.738, 6.849, 19.561], [8.316, 7.115, 17.983], [4.81, 10.452, 21.722], [4.538, 7.018, 19.657], [2.043, 5.139, 18.569], [8.813, 10.452, 23.305], [7.67, 5.2, 23.732], [0.012, 2.854, 16.222], [10.111, 1.7, 23.675], [4.86, 5.201, 23.681], [2.088, 6.949, 21.914], [6.223, 1.702, 22.206], [1.909, 3.463, 15.453], [1.362, 5.784, 15.147], [3.562, 6.948, 23.306], [3.56, 3.449, 23.305], [9.934, 10.438, 19.532], [10.057, 6.948, 21.714], [4.86, 8.699, 23.678], [3.577, 3.942, 17.874], [2.417, 5.199, 23.727], [0.09, 0.993, 15.378], [8.71, 5.008, 19.324], [8.816, 6.95, 23.306], [7.67, 8.706, 23.732], [0.634, 1.621, 20.046], [4.589, 3.424, 19.601], [3.545, 1.725, 19.418], [4.809, 6.95, 21.722], [10.112, 5.198, 23.671], [4.809, 3.45, 21.723], [2.089, 3.451, 21.91], [10.112, 8.695, 23.674], [8.995, 2.715, 17.587], [0.74, 8.652, 20.072], [5.968, 8.686, 20.134], [2.341, 8.609, 16.307], [7.243, 8.817, 18.518], [0.664, 5.135, 20.103], [7.338, 6.953, 21.922], [7.29, 1.636, 18.268], [7.011, 5.506, 18.153], [3.485, 8.913, 19.442], [8.715, 8.697, 19.897], [8.866, 7.637, 12.518], [0.682, 6.791, 18.128], [0.007, 5.618, 15.018], [0.805, 3.612, 17.958], [5.966, 5.458, 19.931], [6.982, 1.588, 15.03], [3.239, 6.758, 18.022], [2.301, 4.74, 15.242], [3.608, 5.158, 15.202], [9.841, 6.76, 14.489], [8.633, 1.658, 19.822], [4.495, 7.119, 16.086], [9.838, 4.502, 15.312], [9.789, 6.833, 13.128], [5.823, 8.528, 15.179], [9.414, 0.683, 13.568], [6.151, 0.633, 14.46], [6.572, 2.074, 16.243], [0.429, 9.284, 15.659], [8.086, 2.065, 14.402], [6.18, 3.494, 18.263], [4.928, 3.616, 16.254]]}, "structure_after_r2SCAN": {"cell_angstrom": [10.5, 10.5, 29.0], "elements": "Si O Si Si Si O O O O Si O O Si O O O O O Si O O Si O O Si Si O Si O Si O O O O Si O O Si O Si O O O Si Si O Si Si Si O Si O O O Si O O O O O O O O Si O O O O O Si O O Hf O Hf O O O O O O Hf O O O Hf Hf O Hf O O Hf Hf Hf O O Hf O Hf O O Hf Hf Hf O Hf O O O Hf O O Hf Hf Hf O O O O O O Hf O O Hf O O O O O O O O O O Hf O O Hf Hf O O O O B O O B O B O O O Dy O B O Dy O O Dy O O Dy", "tags": "00001001110001000001110011011001110110111000011011000011100110111100100022121212221221212222211121112112212222112212212112211122222111111211111111111111111111111111", "positions_angstrom": [[8.664, 9.329, 6.261], [10.185, 8.838, 6.2], [7.684, 6.596, 6.114], [7.259, 2.282, 8.54], [6.61, 9.424, 14.212], [2.057, 10.131, 6.182], [5.978, 1.662, 7.747], [2.6, 5.618, 11.273], [4.389, 7.426, 11.956], [2.804, 2.386, 9.078], [9.453, 3.037, 5.268], [3.985, 9.291, 7.658], [4.941, 5.082, 6.288], [10.27, 0.107, 9.27], [10.035, 4.465, 7.517], [1.264, 8.725, 8.246], [8.048, 9.364, 7.782], [1.68, 3.224, 8.314], [7.469, 8.053, 8.581], [3.501, 9.796, 12.644], [3.564, 7.303, 9.47], [1.905, 9.976, 12.449], [6.226, 5.941, 5.771], [8.746, 0.332, 5.651], [5.255, 4.369, 9.216], [3.907, 6.422, 10.804], [8.416, 2.32, 7.425], [9.233, 0.758, 10.324], [4.165, 3.183, 9.339], [5.539, 1.998, 6.201], [4.389, 0.881, 5.93], [0.198, 6.122, 12.292], [10.24, 8.129, 10.25], [7.876, 1.379, 9.742], [3.386, 0.126, 6.972], [2.175, 1.988, 10.491], [0.462, 4.926, 9.952], [2.026, 5.938, 6.135], [8.886, 10.06, 11.411], [4.735, 9.025, 11.894], [6.744, 3.698, 9.142], [6.88, 1.986, 5.278], [7.811, 8.13, 5.513], [4.512, 8.522, 8.959], [0.859, 4.606, 8.431], [10.027, 1.851, 11.243], [1.104, 2.192, 11.644], [1.22, 8.806, 6.625], [1.085, 5.13, 11.443], [5.093, 5.355, 10.476], [9.922, 4.499, 5.888], [8.8, 5.603, 5.492], [1.813, 5.718, 7.736], [5.887, 7.891, 8.44], [8.923, 8.412, 11.15], [1.091, 3.69, 12.201], [6.152, 9.264, 12.596], [4.932, 5.23, 7.891], [3.539, 5.602, 5.669], [1.699, 9.676, 10.828], [1.459, 1.065, 12.729], [0.9, 5.006, 5.372], [4.775, 9.442, 10.292], [0.691, 9.281, 9.633], [7.714, 8.046, 10.162], [6.159, 5.223, 16.386], [4.967, 3.49, 5.977], [1.839, 7.519, 5.882], [0.862, 9.255, 13.42], [8.409, 1.913, 5.854], [7.998, 6.759, 7.729], [3.024, 1.074, 8.215], [6.315, 5.026, 22.22], [7.426, 3.276, 21.929], [4.722, -0.053, 19.68], [10.148, 10.274, 21.732], [0.644, 9.771, 17.852], [7.757, 1.527, 23.743], [8.536, 10.213, 17.974], [4.948, 1.524, 23.695], [10.147, 3.269, 21.727], [3.65, 10.274, 23.318], [8.238, 9.533, 14.342], [2.178, 10.273, 21.926], [7.428, 10.278, 21.93], [1.985, 8.292, 18.291], [1.063, 1.523, 22.208], [3.514, 5.03, 20.079], [1.065, 8.524, 22.211], [2.506, 8.525, 23.741], [2.506, 1.526, 23.734], [8.903, 3.274, 23.316], [1.065, 5.022, 22.209], [10.024, 3.084, 19.533], [6.107, 1.545, 20.082], [6.01, 10.294, 18.148], [6.316, 8.528, 22.218], [5.886, 7.13, 18.038], [9.855, 6.686, 19.579], [8.429, 6.94, 18.014], [4.899, 10.276, 21.735], [4.646, 6.851, 19.673], [2.165, 4.977, 18.597], [8.902, 10.276, 23.318], [7.759, 5.025, 23.745], [0.142, 2.776, 16.277], [10.2, 1.525, 23.688], [4.949, 5.025, 23.694], [2.177, 6.774, 21.927], [6.312, 1.527, 22.218], [2.007, 3.369, 15.45], [1.477, 5.663, 14.949], [3.651, 6.773, 23.319], [3.648, 3.274, 23.318], [10.025, 10.282, 19.552], [10.146, 6.773, 21.728], [4.949, 8.523, 23.691], [3.69, 3.772, 17.888], [2.506, 5.024, 23.74], [0.115, 0.933, 15.383], [8.809, 4.835, 19.346], [8.905, 6.774, 23.319], [7.759, 8.53, 23.745], [0.72, 1.447, 20.05], [4.694, 3.23, 19.617], [3.645, 1.538, 19.42], [4.898, 6.774, 21.734], [10.201, 5.022, 23.684], [4.898, 3.274, 21.736], [2.178, 3.276, 21.923], [10.201, 8.519, 23.687], [9.09, 2.586, 17.581], [0.833, 8.458, 20.062], [6.06, 8.512, 20.143], [2.405, 8.495, 16.308], [7.354, 8.642, 18.55], [0.76, 4.975, 20.109], [7.427, 6.777, 21.935], [7.382, 1.462, 18.257], [7.124, 5.323, 18.182], [3.586, 8.741, 19.434], [8.812, 8.536, 19.922], [8.905, 7.608, 12.52], [0.785, 6.617, 18.124], [0.118, 5.51, 14.956], [0.933, 3.434, 18.001], [6.072, 5.286, 19.935], [6.926, 1.413, 14.979], [3.341, 6.595, 18.024], [2.413, 4.632, 15.178], [3.724, 5.026, 15.188], [9.906, 6.651, 14.463], [8.719, 1.498, 19.805], [4.64, 6.915, 16.122], [9.949, 4.419, 15.349], [9.853, 6.811, 13.116], [5.889, 8.288, 15.067], [9.435, 0.606, 13.591], [6.048, 0.427, 14.552], [6.668, 1.92, 16.224], [0.528, 9.245, 15.716], [7.921, 1.892, 14.185], [6.277, 3.32, 18.261], [5.019, 3.458, 16.266]]}, "notes_on_the_results": {"known_limit": "Where our DFT code holds a lanthanide's 4f shell in the core, it uses pslibrary's PAW files with an added f projector. That projector was set by agreement with VASP, so a repeat in VASP isn't wholly independent. "}, "run_times": ["melt and quench of 2 cells with the learned potential PET-MAD, 64 runs (164 atoms): 2,063 to 5,415 s each on 4 vCPUs (AMD EPYC, Intel Xeon).", "r²SCAN relaxation in our DFT code, 128 runs (164 atoms): 121 to 945 s each on 16 vCPUs (AMD EPYC, Intel Xeon).", "HSE06 single point in our DFT code, 4 runs (164 atoms): 488 to 1,310 s each on 16 vCPUs (AMD EPYC, Intel Xeon)."]}